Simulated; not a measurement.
{"material": "amorphous Er₀.₇Hf₀.₃O₁.₆₅ on 3C-SiC", "family": "amorphous insulators on silicon, germanium and other cubic channels", "design": {"channel": "3C-SiC", "host": "Er", "guest": "Hf", "share": 0.3, "nitrogen": 0}, "what": "one cell of amorphous Er₀.₇Hf₀.₃O₁.₆₅", "formula": "Er26Hf11O61", "method": "Quenched from the melt with the learned potential PET-MAD, which also gave the vibrations, and relaxed with its cell in r²SCAN (our DFT code). The gap with vibrations is from one snapshot, so its difference from the gap at rest is noisy. A gap is at Γ. It passes over one filled level for every 20 anions, and up to as many empty ones that are spread over fewer than ten atoms. The optical permittivity is from r²SCAN in VASP.", "check_against_measurements": {"summary": "This method failed its check, against internal photoemission from one group on 12 channels and photoemission from seven groups on silicon. Between channels, a change in the insulator's conduction edge over the channel's valence edge was 0.68 eV off (root mean square), where 0.5 was allowed and predicting no change gives 0.70. A change of insulator was 0.69 eV off for electrons, against 0.64, and 0.87 for holes, against 0.92. Without silica, both were about twice as far off as predicting no change. Against internal photoemission, the conduction edges of insulators other than silica lay 0.5 eV too low on silicon, on average, and 0.5 eV too high on germanium. Barriers for holes were 0.7 eV too high on average, and Al₂O₃'s and HfO₂'s on silicon 0.9 to 2.3 eV too high. Nine of the alloy channels weren't compared, SiGe among them. The channel's gap, which the barrier for electrons subtracts, is unchecked, as are the density, the permittivity and the bonds.", "properties": {}}, "known_limit": "Where our DFT code holds a lanthanide's 4f shell in the core, it uses pslibrary's PAW files with an added f projector. That projector was set by agreement with VASP, so a repeat in VASP isn't wholly independent.", "caveats": ["The learned potential treated Er as Y. DFT has Er with its 4f shell in the core, so the edges leave out any 4f levels.", "By our own rule, a cell is partly crystallised if its cations' strongest Bragg peak is over half a perfect crystal's. Glassy ones have 0.15 to 0.4 of it, and some lie between.", "The hybrid's gaps of these glasses can miss those of real films by about 2 eV either way. Silica's is 9.9 eV against a measured 8.9 (Afanas'ev and Stesmans, 2000)."], "quench_ps": 13.8, "partly_crystallised": false, "density_g_cm3": 8.78, "optical_permittivity_zz": 3.815, "gap_ev": {"r2scan": 4.354, "hse06": 5.363, "dielectric_dependent_pbe0": 6.212, "dielectric_dependent_pbe0_with_vibrations": 6.071}, "cations": {"Er": {"anions_around": 6.423, "median_bond_angstrom": 2.259}, "Hf": {"anions_around": 5.818, "median_bond_angstrom": 2.084}}, "largest_force_left_ev_angstrom": 0.053, "structure_from_learned_potential": {"lattice_angstrom": [[11.296, 0.0, 0.0], [0.0, 11.296, 0.0], [0.0, 0.0, 11.296]], "sites_fractional": [["O", 0.1039, 0.812, 0.4973], ["Er", 0.6382, 0.1648, 0.205], ["Er", 0.7167, 0.8967, 0.3479], ["O", 0.0205, 0.4191, 0.6344], ["Er", 0.8536, 0.8644, 0.854], ["Er", 0.8395, 0.0142, 0.5698], ["O", 0.3961, 0.3815, 0.66], ["O", 0.2931, 0.106, 0.1347], ["Hf", 0.37, 0.1743, 0.9919], ["O", 0.422, 0.7807, 0.5647], ["O", 0.9449, 0.1739, 0.7211], ["O", 0.4638, 0.2208, 0.8186], ["O", 0.2953, 0.5102, 0.4775], ["O", 0.9893, 0.0018, 0.9168], ["Hf", 0.6139, 0.1146, 0.8167], ["Er", 0.3489, 0.9097, 0.8423], ["O", 0.6004, 0.7399, 0.3563], ["O", 0.909, 0.8898, 0.4215], ["O", 0.798, 0.2546, 0.1366], ["Er", 0.947, 0.2656, 0.2786], ["O", 0.6568, 0.9767, 0.1699], ["Er", 0.0982, 0.0479, 0.7568], ["O", 0.326, 0.7886, 0.3255], ["O", 0.633, 0.5357, 0.4861], ["O", 0.9799, 0.708, 0.8325], ["O", 0.2237, 0.8485, 0.0154], ["O", 0.347, 0.3492, 0.286], ["O", 0.7671, 0.4728, 0.7397], ["O", 0.9262, 0.662, 0.5921], ["Er", 0.267, 0.6982, 0.4903], ["O", 0.8335, 0.7311, 0.2837], ["Er", 0.9052, 0.6893, 0.1107], ["O", 0.8021, 0.8244, 0.0329], ["Er", 0.4647, 0.7008, 0.2297], ["O", 0.0816, 0.634, 0.0588], ["O", 0.5154, 0.2477, 0.0788], ["O", 0.5036, 0.0136, 0.9361], ["Hf", 0.0672, 0.9669, 0.3776], ["Er", 0.1768, 0.6852, 0.897], ["O", 0.8735, 0.532, 0.3976], ["Hf", 0.0505, 0.771, 0.6643], ["Er", 0.9449, 0.5159, 0.7839], ["Er", 0.1227, 0.0183, 0.0674], ["O", 0.6999, 0.2599, 0.8655], ["Er", 0.7094, 0.5771, 0.304], ["Hf", 0.0284, 0.2529, 0.5629], ["O", 0.5606, 0.4934, 0.9562], ["Er", 0.8895, 0.1792, 0.9082], ["O", 0.0659, 0.3873, 0.1791], ["O", 0.1019, 0.6403, 0.3387], ["Er", 0.4767, 0.4086, 0.4443], ["Hf", 0.3625, 0.201, 0.6659], ["O", 0.7587, 0.0931, 0.4002], ["O", 0.3857, 0.0224, 0.6761], ["O", 0.5319, 0.5177, 0.2538], ["O", 0.602, 0.2839, 0.3499], ["Er", 0.4019, 0.9545, 0.4853], ["Er", 0.7917, 0.4361, 0.5497], ["O", 0.9486, 0.9158, 0.6941], ["Hf", 0.6144, 0.1649, 0.4823], ["O", 0.5383, 0.7582, 0.059], ["O", 0.1759, 0.8655, 0.7621], ["Hf", 0.5368, 0.6628, 0.8888], ["O", 0.285, 0.3309, 0.0074], ["Er", 0.5762, 0.4061, 0.7547], ["O", 0.5426, 0.0266, 0.3856], ["Er", 0.7385, 0.4006, 0.0134], ["Er", 0.1914, 0.7433, 0.1818], ["O", 0.3727, 0.7132, 0.8704], ["Er", 0.2166, 0.4559, 0.6686], ["Er", 0.5996, 0.7125, 0.5717], ["Er", 0.2578, 0.1786, 0.3152], ["O", 0.5485, 0.5969, 0.728], ["O", 0.9239, 0.3921, 0.9384], ["O", 0.7419, 0.0257, 0.9048], ["O", 0.1806, 0.6441, 0.6729], ["Er", 0.1901, 0.4661, 0.3121], ["O", 0.3089, 0.5782, 0.1712], ["O", 0.122, 0.3001, 0.4106], ["Hf", 0.1015, 0.3767, 0.006], ["O", 0.0281, 0.0761, 0.5214], ["O", 0.7095, 0.8653, 0.545], ["O", 0.1417, 0.4837, 0.8579], ["O", 0.623, 0.3192, 0.5839], ["Er", 0.4266, 0.4261, 0.1213], ["O", 0.6622, 0.089, 0.6498], ["O", 0.6477, 0.7996, 0.8489], ["O", 0.2528, 0.0767, 0.89], ["O", 0.2383, 0.0134, 0.4101], ["Hf", 0.9516, 0.6964, 0.4169], ["O", 0.0623, 0.8805, 0.2156], ["O", 0.7821, 0.5474, 0.1199], ["Hf", 0.6375, 0.899, 0.0159], ["O", 0.1897, 0.2304, 0.6678], ["O", 0.4189, 0.1944, 0.4979], ["O", 0.0636, 0.1118, 0.2604], ["O", 0.0626, 0.2085, 0.9961], ["O", 0.8832, 0.2839, 0.4679]]}, "structure_after_r2scan": {"lattice_angstrom": [[11.062, -0.334, 0.211], [-0.334, 11.373, 0.197], [0.211, 0.197, 10.974]], "sites_fractional": [["O", 0.1034, 0.8067, 0.4978], ["Er", 0.6318, 0.1621, 0.2139], ["Er", 0.7439, 0.8762, 0.3109], ["O", 0.0149, 0.4178, 0.6396], ["Er", 0.8452, 0.8678, 0.8664], ["Er", 0.8343, 0.9937, 0.5549], ["O", 0.3914, 0.3902, 0.6637], ["O", 0.2996, 0.1068, 0.1453], ["Hf", 0.3789, 0.1789, 0.9947], ["O", 0.4237, 0.7949, 0.552], ["O", 0.9429, 0.1645, 0.7365], ["O", 0.47, 0.2334, 0.8201], ["O", 0.2988, 0.5191, 0.4773], ["O", 0.9841, 0.9934, 0.9323], ["Hf", 0.6114, 0.1172, 0.8002], ["Er", 0.3437, 0.9163, 0.8463], ["O", 0.6189, 0.7233, 0.3384], ["O", 0.9117, 0.8741, 0.4178], ["O", 0.8011, 0.2334, 0.1218], ["Er", 0.9388, 0.2367, 0.2879], ["O", 0.6321, 0.9745, 0.1792], ["Er", 0.0903, 0.0475, 0.7697], ["O", 0.3333, 0.7811, 0.3118], ["O", 0.6357, 0.5316, 0.4921], ["O", 0.9644, 0.7058, 0.8506], ["O", 0.2243, 0.8525, 0.0063], ["O", 0.3402, 0.3526, 0.2868], ["O", 0.764, 0.4742, 0.7607], ["O", 0.9135, 0.652, 0.5954], ["Er", 0.2663, 0.7061, 0.4847], ["O", 0.8496, 0.712, 0.2696], ["Er", 0.8976, 0.6798, 0.0852], ["O", 0.7847, 0.8293, 0.055], ["Er", 0.4679, 0.688, 0.2291], ["O", 0.0797, 0.6351, 0.0636], ["O", 0.5272, 0.2615, 0.0814], ["O", 0.4964, 0.0203, 0.9391], ["Hf", 0.0797, 0.9617, 0.384], ["Er", 0.175, 0.6851, 0.8931], ["O", 0.8815, 0.5203, 0.396], ["Hf", 0.0391, 0.7708, 0.6686], ["Er", 0.9473, 0.513, 0.7943], ["Er", 0.1281, 0.0194, 0.075], ["O", 0.7039, 0.2524, 0.8628], ["Er", 0.7125, 0.5508, 0.2997], ["Hf", 0.0159, 0.2487, 0.5796], ["O", 0.5508, 0.4976, 0.9517], ["Er", 0.8807, 0.171, 0.9291], ["O", 0.0628, 0.3769, 0.1835], ["O", 0.1156, 0.6366, 0.3453], ["Er", 0.4692, 0.4052, 0.4421], ["Hf", 0.3571, 0.2127, 0.6698], ["O", 0.7938, 0.0956, 0.3646], ["O", 0.4221, 0.0427, 0.6844], ["O", 0.525, 0.5109, 0.2612], ["O", 0.6508, 0.3185, 0.3408], ["Er", 0.4295, 0.9796, 0.4972], ["Er", 0.7961, 0.4509, 0.5633], ["O", 0.9374, 0.9109, 0.6944], ["Hf", 0.6757, 0.1992, 0.4783], ["O", 0.5164, 0.759, 0.0521], ["O", 0.1711, 0.871, 0.7559], ["Hf", 0.5299, 0.6681, 0.8813], ["O", 0.2897, 0.3284, 0.0061], ["Er", 0.5675, 0.4164, 0.7594], ["O", 0.5544, 0.0925, 0.3926], ["Er", 0.7283, 0.3826, 0.008], ["Er", 0.1978, 0.7428, 0.1762], ["O", 0.3679, 0.7226, 0.8546], ["Er", 0.2128, 0.4612, 0.6677], ["Er", 0.5912, 0.712, 0.5478], ["Er", 0.2553, 0.1832, 0.331], ["O", 0.5468, 0.6045, 0.7185], ["O", 0.9252, 0.3801, 0.9409], ["O", 0.7338, 0.0238, 0.899], ["O", 0.1636, 0.6436, 0.6774], ["Er", 0.1846, 0.4637, 0.312], ["O", 0.3072, 0.5738, 0.1632], ["O", 0.1086, 0.2974, 0.4144], ["Hf", 0.1029, 0.3657, 0.0087], ["O", 0.0227, 0.0774, 0.5165], ["O", 0.6873, 0.8751, 0.5061], ["O", 0.1461, 0.4862, 0.8609], ["O", 0.6186, 0.3179, 0.5966], ["Er", 0.4244, 0.4299, 0.1169], ["O", 0.6849, 0.0883, 0.636], ["O", 0.6499, 0.8051, 0.8479], ["O", 0.2538, 0.0819, 0.8894], ["O", 0.2549, 0.0065, 0.4227], ["Hf", 0.9576, 0.6854, 0.4113], ["O", 0.0804, 0.8792, 0.2221], ["O", 0.7749, 0.5342, 0.1068], ["Hf", 0.6223, 0.9057, 0.0192], ["O", 0.1801, 0.2309, 0.6775], ["O", 0.3817, 0.2194, 0.4926], ["O", 0.071, 0.1059, 0.2622], ["O", 0.0627, 0.198, 0.0001], ["O", 0.8565, 0.2754, 0.4956]]}, "run_times": ["r²SCAN and HSE06 on the channel's crystal in our DFT code (8 atoms): 9 s on 16 vCPUs (AMD EPYC).", "melt, quench and vibrations of the glass with PET-MAD, 6 runs (98 atoms): 1,581 to 2,340 s each on 4 vCPUs (AMD EPYC).", "r²SCAN relaxation of the glass in our DFT code, 6 runs (98 atoms): 238 to 460 s each on 16 vCPUs (AMD EPYC, Intel Xeon).", "levels of the glass in our DFT code, once with HSE06 and twice with dielectric-dependent PBE0, 6 runs (98 atoms): 352 to 919 s each on 16 vCPUs (AMD EPYC, Intel Xeon).", "melt and quench of the insulator on the channel with PET-MAD, 10 runs (227 atoms): 601 to 1,592 s each on 16 vCPUs (AMD EPYC, Intel Xeon).", "r²SCAN relaxation of the stack in our DFT code, 10 runs (227 atoms): 110 to 354 s each on 16 vCPUs (AMD EPYC, Intel Xeon)."]}